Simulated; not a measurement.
{"formula": "LaGeS3", "space_group": "P2_1/c", "property": "band gap", "method": {"name": "HSE06, without phonons or spin–orbit coupling, but for the values that name the coupling", "program": "dft", "known_error": "In our tests on 150 semiconductors to which it gave 1 to 4 eV, HSE06 missed the measured gap by 0.3 eV on average, and was up to about 1 eV too narrow in ionic ones."}, "notes": ["Coordinates of k are in the reciprocal axes of the conventional cell."], "values": {"band_gap_eV": 2.9, "gap_type": "indirect", "valence_top_at": "Γ", "conduction_bottom_at": "zone-boundary point k = (0.5, 0, 0)", "least_direct_gap_eV": 3.13, "least_direct_gap_at": "Γ", "band_gap_with_spin_orbit_eV": 2.9}, "structure": {"cell": {"a": 6.782, "b": 7.669, "c": 11.247, "beta": 124.44}, "sites": [["La", "4e", 0.2139, 0.1254, 0.2528], ["Ge", "4e", 0.1502, 0.604, 0.0711], ["S", "4e", 0.0697, 0.1801, 0.9298], ["S", "4e", 0.2921, 0.6878, 0.9452], ["S", "4e", 0.4193, 0.0198, 0.777]], "relaxed_in": "r²SCAN", "starting_structure": "a calculated one from the Alexandria database"}, "ground_state": {"method": "r²SCAN", "program": "dft", "energy_above_hull_meV_per_atom": 21, "band_gap_eV": 2.31, "magnetic_order": "none"}, "notes_on_the_results": {"notes": ["Spin–orbit coupling doesn't change the gap in r²SCAN on this structure, and so is taken not to change HSE06's."]}, "run_times": {"this_property": ["HSE06 single point with band energies (20 atoms, 24 k-points, bands at 4 k-points): 28 s on 32 vCPUs (AMD EPYC).", "r²SCAN+SOC single point with band energies (20 atoms, 24 k-points, with a search for the band edges over many further k-points): 31 s on 16 vCPUs (AMD EPYC).", "Together these used 23 vCPU-minutes.", "Of these, the runs added for a study of the band edges with spin–orbit coupling (methods run: r²SCAN+SOC) used 8.3 vCPU-minutes.", "A calculation may also rest on runs that weren't added for it."]}}